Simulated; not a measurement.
{"formula": "MgFeSn2O6", "space_group": "P1", "property": "phonon spectrum", "method": {"name": "harmonic phonons by finite displacements in r²SCAN+U", "program": "The DFT code for the forces and phonopy 4.13 for the interpolation, with our own scripts for the force constants and sums", "known_error": "In our tests of r²SCAN on magnetic insulators, mostly with a U, the highest optical frequency at Γ, without any longitudinal shift, was typically 1% from the measured one and at worst 35% (17 crystals), and the entropy, which lacks the spins' part, up to 22% too low (4)."}, "notes": ["The force constants are from frozen waves at 8 distinct wavevectors, on a superlattice that is at least 10 Å across.", "The LO–TO splitting is from Born charges and ε∞ found by perturbation theory with PBEsol+U, on the crystal as relaxed in PBEsol+U, with a U of 3.5 eV on Fe, so the longitudinal modes and the highest frequency are less sure than the rest.", "The optical frequencies at Γ are without the shift of the longitudinal modes.", "The sums over the modes are given whether or not the crystal survives to each temperature, and leave out anharmonicity, thermal expansion and the spins' part.", "An instability between the calculated wavevectors could be missed, as could a weak one to a uniform strain.", "The Debye temperature is that of a Debye spectrum with the same mean frequency, and can lie far from the usual one, which rests on the sound waves.", "The dispersion's lines are in the reciprocal axes of the conventional cell, and run from Γ up to the wave that doubles the primitive cell. A point with * is interpolated, which is least sure for the lowest branches, and can make a real mode imaginary. At ζ = 0 the longitudinal modes have their shift for that direction.", "Wavevectors q are in the reciprocal axes of the conventional cell.", "The values leave out spin–orbit coupling.", "The remaining notes are on the crystal's structure and ground state.", "In our tests on oxides, the gap in r²SCAN with a U missed measured ones by 0.5 eV on average, and was about as often too wide as too narrow.", "r²SCAN+U can choose the wrong magnetic order, or give one to a crystal that really has none.", "With a U, an order of the d orbitals can distort a crystal far more than it really does."], "caution": "Some of these results are doubtful; see the notes after them.", "values": {"has_imaginary_modes": false, "highest_frequency_cm-1": 664, "optical_frequencies_at_gamma_cm-1": [146, 187, 197, 205, 244, 246, 258, 271, 290, 304, 314, 333, 337, 352, 384, 402, 431, 451, 471, 483, 522, 531, 543, 602, 616, 621, 633], "highest_longitudinal_frequency_at_gamma_cm-1": 659, "frequencies_at_zone_boundary_cm-1": {"q = (0, 0, 1/2)": [72, 90, 132, 146, 155, 161, 197, 250, 254, 280, 287, 308, 314, 324, 335, 337, 357, 404, 411, 439, 446, 454, 544, 562, 564, 583, 588, 600, 633, 656], "q = (1/2, 1/2, 1/2)": [95, 115, 135, 148, 156, 177, 191, 214, 222, 259, 274, 302, 312, 327, 341, 348, 364, 383, 423, 463, 478, 491, 507, 541, 551, 572, 591, 622, 625, 655], "q = (0, 1/2, 1/2)": [96, 115, 136, 154, 162, 177, 191, 215, 218, 257, 276, 287, 317, 331, 337, 353, 366, 378, 430, 459, 469, 484, 507, 541, 560, 578, 588, 620, 636, 643], "q = (1/2, 0, 1/2)": [98, 105, 114, 144, 158, 173, 206, 230, 242, 266, 276, 286, 316, 322, 331, 337, 356, 401, 436, 445, 461, 474, 496, 522, 549, 570, 622, 624, 645, 652], "q = (0, 1/2, 0)": [99, 105, 116, 143, 164, 172, 210, 218, 251, 268, 277, 287, 309, 316, 326, 341, 373, 408, 441, 447, 458, 490, 495, 523, 549, 558, 622, 627, 635, 648], "q = (1/2, 0, 0)": [100, 111, 139, 150, 158, 181, 195, 210, 220, 262, 269, 302, 310, 329, 339, 356, 366, 378, 421, 454, 479, 491, 504, 537, 561, 574, 594, 621, 634, 646], "q = (1/2, 1/2, 0)": [101, 107, 118, 143, 157, 175, 210, 224, 250, 266, 277, 282, 305, 313, 334, 343, 361, 407, 441, 449, 458, 461, 501, 522, 541, 575, 620, 626, 641, 650]}, "dispersion_cm-1": {"(ζ, 0, 0)": {"ζ = 0": [0, 0, 0, 146, 188, 198, 208, 245, 246, 258, 271, 303, 308, 318, 333, 351, 370, 384, 404, 431, 466, 482, 507, 522, 542, 595, 616, 620, 633, 646], "ζ = 1/4*": [67, 75, 124, 139, 159, 185, 202, 229, 239, 264, 282, 290, 309, 325, 340, 353, 364, 382, 416, 449, 473, 484, 494, 525, 554, 584, 605, 624, 634, 649], "ζ = 1/2": [100, 111, 139, 150, 158, 181, 195, 210, 220, 262, 269, 302, 310, 329, 339, 356, 366, 378, 421, 454, 479, 491, 504, 537, 561, 574, 594, 621, 634, 646]}, "(0, ζ, 0)": {"ζ = 0": [0, 0, 0, 146, 188, 197, 206, 244, 246, 258, 271, 293, 305, 314, 334, 352, 371, 384, 414, 431, 464, 478, 512, 531, 540, 599, 615, 620, 632, 643], "ζ = 1/4*": [55, 69, 119, 137, 169, 182, 205, 223, 251, 266, 278, 289, 307, 313, 338, 346, 375, 391, 425, 444, 465, 474, 502, 524, 549, 582, 618, 625, 634, 646], "ζ = 1/2": [99, 105, 116, 143, 164, 172, 210, 218, 251, 268, 277, 287, 309, 316, 326, 341, 373, 408, 441, 447, 458, 490, 495, 523, 549, 558, 622, 627, 635, 648]}, "(0, 0, ζ)": {"ζ = 0": [0, 0, 0, 147, 187, 197, 215, 244, 246, 259, 272, 302, 313, 327, 335, 352, 370, 384, 403, 431, 453, 472, 519, 531, 543, 587, 616, 619, 633, 639], "ζ = 1/4*": [50, 60, 103, 144, 163, 181, 206, 243, 250, 273, 288, 301, 317, 322, 336, 341, 362, 399, 406, 434, 452, 466, 532, 541, 548, 585, 607, 612, 631, 649], "ζ = 1/2": [72, 90, 132, 146, 155, 161, 197, 250, 254, 280, 287, 308, 314, 324, 335, 337, 357, 404, 411, 439, 446, 454, 544, 562, 564, 583, 588, 600, 633, 656]}}, "density_of_states": {"bin_width_cm-1": 40, "percent_of_modes": [0, 1, 6, 8, 7, 6, 7, 9, 10, 5, 4, 8, 5, 7, 4, 9, 4]}, "mean_frequency_cm-1": 362, "mean_frequency_by_element_cm-1": {"Mg": 304, "Fe": 196, "Sn": 212, "O": 449}, "debye_temperature_of_the_mean_frequency_K": 694, "widest_gap_cm-1": 0, "zero_point_energy_meV_per_atom": 67.3, "vibrational_free_energy_meV_per_atom": {"50 K": 67, "100 K": 66, "200 K": 58, "298 K": 44, "600 K": -38, "1000 K": -201}, "vibrational_entropy_J_per_K_mol_atoms": {"50 K": 0.8, "100 K": 3.7, "200 K": 11.1, "298 K": 17.9, "600 K": 32.9, "1000 K": 45.1}, "isochoric_heat_capacity_J_per_K_mol_atoms": {"50 K": 2.1, "100 K": 6.8, "200 K": 14.8, "298 K": 19.0, "600 K": 23.2, "1000 K": 24.3}, "isochoric_specific_heat_at_298_K_J_per_g_K": 0.46, "mean_on_site_force_constant_N_per_m": {"Mg": 144, "Fe": 146, "Sn": 431, "O": 209}, "rms_displacement_along_one_axis_at_298_K_Å": {"Mg": 0.076, "Fe": 0.074, "Sn": 0.06, "O": 0.074}, "rms_displacement_along_one_axis_at_0_K_Å": {"Mg": 0.051, "Fe": 0.042, "Sn": 0.03, "O": 0.053}, "rms_displacement_by_axis_at_298_K_Å": {"Mg": {"a": 0.073, "b": 0.075, "c": 0.075}, "Fe": {"a": 0.071, "b": 0.073, "c": 0.075}, "Sn": {"a": 0.056, "b": 0.057, "c": 0.064}, "O": {"a": 0.071, "b": 0.072, "c": 0.076}}}, "structure": {"cell": {"a": 5.282, "b": 5.307, "c": 5.604, "alpha": 91.1, "beta": 117.22, "gamma": 119.67}, "sites": [["Mg", "1a", 0, 0, 0], ["Fe", "1a", 0.4304, 0.7117, 0.1499], ["Sn", "1a", 0.0122, 0.502, 0.5197], ["Sn", "1a", 0.4173, 0.2048, 0.6265], ["O", "1a", 0.203, 0.794, 0.3222], ["O", "1a", 0.2095, 0.9077, 0.8096], ["O", "1a", 0.509, 0.5988, 0.818], ["O", "1a", 0.5222, 0.3908, 0.3256], ["O", "1a", 0.8978, 0.294, 0.8095], ["O", "1a", 0.9319, 0.1187, 0.3252]], "relaxed_in": "r²SCAN+U (U = 2.5 eV on Fe)", "starting_structure": "a calculated one, made by putting other elements into a structure from the Materials Project or the Crystallography Open Database and relaxing it with the learned potential PET-OMat"}, "ground_state": {"method": "r²SCAN+U", "program": "dft", "energy_above_hull_meV_per_atom": 19, "magnetic_order": "antiferromagnetic"}, "notes_on_the_results": {"notes": ["The zone's boundary is listed only where a wave doubles the cell. The softest mode there has 74% of its kinetic energy on Sn and 22% on O.", "The spectrum has no gap wider than 6 cm⁻¹.", "The forces are those of its calculated antiferromagnetic order at 0 K.", "Its d or f orbitals are ordered, and how its modes split depends on which of their states the search found.", "The remaining notes are on the crystal's structure and ground state.", "The crystal's relaxation began in space group R3 with 10 atoms in the primitive cell, and didn't keep that symmetry.", "The lowest calculated mixture of competing phases rests on the fitted energy of Fe, with which that metal's compounds are usually off by 0.1 eV for each of its atoms, and seldom by over 0.3. Alloys and other metal-rich compounds of Fe are left out in r²SCAN+U, and one of them might lower the mixture."]}, "run_times": {"this_property": ["r²SCAN+U single point, 280 runs (spin-polarised): from 24 s (20 atoms, 108 k-points) to 1.9 min (40 atoms, 54 k-points) on 16 vCPUs (AMD EPYC), summing to 5.2 h.", "PBEsol+U single point, 5 runs (20 atoms, spin-polarised): from 13 s (24 k-points, light settings) to 97 s (192 k-points) on 4 vCPUs, summing to 3.8 min.", "PBEsol+U search for the lowest filling of the orbitals, 2 runs (20 atoms, 12 k-points, spin-polarised, light settings): 18 to 20 s each on 4 vCPUs (Intel Xeon).", "PBEsol+U relaxation (20 atoms, 96 k-points, spin-polarised, 7 steps): 6 s on one H100 GPU.", "PBEsol+U relaxation (20 atoms, 168 k-points, spin-polarised, 2 steps): 27 s on 16 vCPUs (AMD EPYC).", "PBEsol+U single point with band energies (20 atoms, 168 k-points, bands at 285 k-points, spin-polarised): 52 s on 16 vCPUs (AMD EPYC).", "PBEsol+U single point with band energies (20 atoms, 168 k-points, bands at 22 k-points, spin-polarised): 4 s on one H100 GPU.", "PBEsol+U DFPT permittivity and Born charges with their ground state (20 atoms, 108 k-points, 256-point k-mesh for the field's response in a reduced basis, spin-polarised): 4.6 min on one H100 GPU.", "phonopy, phonon spectrum and thermal properties from given force constants (10 atoms): 6 s on 4 vCPUs (AMD EPYC).", "phonopy, phonon density of states from given force constants (10 atoms): 4 s on 4 vCPUs (AMD EPYC).", "phonopy, phonon dispersion from given force constants (10 atoms): 1 s on 4 vCPUs (AMD EPYC).", "Together these used 84 vCPU-hours and 4.8 min of an H100."]}}